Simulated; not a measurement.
{"formula": "Y2NiIn2Sn4", "space_group": "Cmmm", "property": "orbital make-up of the electronic states", "method": {"name": "r²SCAN, with Löwdin's projections of the states", "program": "our DFT code", "known_error": "In our tests on 61 crystals, our DFT code and VASP agreed within 0.05 eV on a centre and 1 point on a share nine times in ten, but another choice of orbitals often changes a share by 10 to 60% of itself, and typically moves a centre by 0.1 eV, or by 0.3 for an early metal's d and 0.7 for a metal's p."}, "notes": ["Our DFT code projects the states on free atoms' orbitals, made orthogonal by Löwdin's method, and our own script averages over energy, so counts and shares are approximate.", "A shell's centre is the mean energy of the middle 80% of its filled states, over all its element's atoms, and its marks are the means around their 10% and 90% points. Its count includes its share of the bonds, so a formally empty shell has one too.", "Energies are from the Fermi level, and states are counted down to −12 eV, or −17 for Y 4d, In 5s, In 5p, Sn 5s and Sn 5p. A shell may have gaps between its marks, so its centre is a mean and needn't be a level. Weight in a distant band can pull a mark far out, and the centre too.", "Densities of states are of both spins, and are converged to about 5%, except beside narrow peaks and in dips. Those at the Fermi level are averaged over about 0.1 eV, so beside a steep edge they take in its tail.", "The rest of the states lies in shells that aren't named, such as most elements' outer s, or in no orbital, as between the atoms. Most metals' empty p shells aren't projected on, so their neighbours' counts and shares take in part of that weight.", "The d shell of Y is wide enough to take in part of the neighbours' states, so its weight in the filled states and at the Fermi level can be too high.", "These states are calculated without spin–orbit coupling, which would split In 5p and Sn 5p."], "structure": {"cell": {"a": 4.325, "b": 22.888, "c": 4.387}, "sites": [["Y", "4i", 0, 0.1783, 0], ["Ni", "2c", 0.5, 0, 0.5], ["In", "4j", 0, 0.0685, 0.5], ["Sn", "4i", 0, 0.4334, 0], ["Sn", "4j", 0, 0.2947, 0.5]], "relaxed_in": "r²SCAN", "starting_structure": "a calculated one, made by putting other elements into a structure from the Materials Project or the Crystallography Open Database and relaxing it with the learned potential PET-OMat"}, "values": {"filled_shells": {"Y 4d": {"electrons_per_atom": 2.2, "centre_eV": -2.02, "lower_mark_eV": -6.6, "upper_mark_eV": -0.3}, "Ni 3d": {"electrons_per_atom": 8.9, "centre_eV": -1.83, "lower_mark_eV": -3.0, "upper_mark_eV": -1.0}, "In 5s": {"electrons_per_atom": 1.2, "centre_eV": -5.49, "lower_mark_eV": -8.8, "upper_mark_eV": -1.8}, "In 5p": {"electrons_per_atom": 2.0, "centre_eV": -3.29, "lower_mark_eV": -8.4, "upper_mark_eV": -0.5}, "Sn 5s": {"electrons_per_atom": 1.4, "centre_eV": -7.26, "lower_mark_eV": -9.5, "upper_mark_eV": -3.1}, "Sn 5p": {"electrons_per_atom": 2.7, "centre_eV": -2.67, "lower_mark_eV": -6.6, "upper_mark_eV": -0.7}}, "states_at_the_fermi_level_per_eV_per_atom": 0.42, "mean_states_per_eV_per_atom_in_ranges_from_the_fermi_level": {"−1.5 to 0 eV": 0.7, "−0.3 to 0 eV": 0.46, "0 to 0.3 eV": 0.37, "0 to 1.5 eV": 0.34}, "shares_at_the_fermi_level_percent": {"Y 4d": 32, "Sn 5p": 30, "In 5p": 18, "Ni 3d": 10, "Sn 5s": 3, "In 5s": 3, "the rest": 4}, "states_at_the_fermi_level_per_eV_per_atom_of_its_element": {"Y 4d": 0.61, "Ni 3d": 0.37, "In 5s": 0.051, "In 5p": 0.35, "Sn 5s": 0.026, "Sn 5p": 0.28}}, "ground_state": {"method": "r²SCAN", "program": "our DFT code", "energy_above_hull_meV_per_atom": 18, "magnetic_order": "none"}, "notes_on_the_results": {"notes": ["Within 1.5 eV of the Fermi level the density of states, per eV and atom and averaged over about 0.1 eV, is highest (1.40) at the lower end of that range. Within 1.5 eV of the Fermi level it is lowest (0.30) at +0.65 eV."]}, "run_times": {"this_property": ["Our DFT code, r²SCAN single point with density of states (9 atoms, 8×8×8 k-mesh, 3,840-point k-mesh for the density of states): 45 s on 16 vCPUs (AMD EPYC)."]}}